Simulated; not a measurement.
{"formula": "Sr2ScOsO6", "space_group": "P2_1/c", "property": "band gap and magnetic moments under pressure", "method": {"name": "r²SCAN, from cells of slightly less and more volume with the shape and atoms relaxed, at 0 K", "program": "dft", "known_error": "In our tests of r²SCAN on nine mostly stiff crystals without moments, the gap's dE/d ln V was on average 1.0 eV from the measured one and its dE/dP 7 meV per GPa, though a soft crystal's error per GPa can be many times that, and those tests say nothing of a magnet's slopes."}, "notes": ["The slopes leave out spin–orbit coupling, which can change them.", "The remaining notes are on the crystal's structure and ground state.", "The magnetic orders were compared without spin–orbit coupling, which is strong on Os, and can change which is lowest.", "r²SCAN can choose the wrong magnetic order, or give one to a crystal that really has none."], "caution": "The crystal's structure or ground state is in some doubt; see the notes after the results.", "values": {"gap_slope_with_pressure_meV_per_GPa": -8.1, "gap_slope_with_log_volume_eV": 1.37, "least_direct_gap_slope_with_log_volume_eV": 1.1, "log_moment_slope_with_log_volume": 0.15, "hydrostatic_bulk_modulus_GPa": 169}, "structure": {"cell": {"a": 5.665, "b": 5.646, "c": 9.781, "beta": 125.31}, "sites": [["Sr", "4e", 0.253, 0.0157, 0.7504], ["Sc", "2a", 0, 0, 0], ["Os", "2d", 0.5, 0, 0.5], ["O", "4e", 0.2079, 0.0055, 0.2575], ["O", "4e", 0.2611, 0.7202, 0.0258], ["O", "4e", 0.3064, 0.2343, 0.0258]], "relaxed_in": "r²SCAN", "starting_structure": "a calculated one from the Open Quantum Materials Database"}, "ground_state": {"method": "r²SCAN", "program": "dft", "energy_above_hull_meV_per_atom": 0, "band_gap_eV": 0.6, "band_gap_with_spin_orbit_eV": 0.54, "magnetic_order": "antiferromagnetic"}, "notes_on_the_results": {"notes": ["With 2% less and more volume (steps of 0.02 in ln V), and the shape and atoms relaxed, in the same magnetic order, the pressure changes by +3.52 and −3.23 GPa, which is a bulk modulus of 169 GPa. Each 1% of volume changes a by 0.31%, b by 0.36% and c by 0.32%, and the angles too.", "The r²SCAN gap changes by −28 meV when squeezed and by +27 meV when stretched, so dE/d ln V is 1.37 eV and dE/dP is −8.1 meV per GPa.", "The least direct gap changes by −23 meV when squeezed and by +22 meV when stretched, so its dE/d ln V is 1.10 eV and its dE/dP is −6.5 meV per GPa.", "The integral of the spin density's size, which is 0.29 μB per atom, changes by −0.30% when squeezed and by +0.29% when stretched, so d ln m/d ln V is 0.15.", "The remaining notes are on the crystal's structure and ground state.", "Without a U, the gap in r²SCAN of a compound with moments on an open d shell can be several times too narrow."]}, "run_times": {"this_property": ["r²SCAN relaxation in a fixed cell, 9 runs (20 atoms, 150 k-points, spin-polarised): from 26 s (2 steps) to 76 s (4 steps) on 16 vCPUs, summing to 8.3 min.", "r²SCAN single point with band energies, 3 runs (20 atoms, 150 k-points, bands at 84 k-points, spin-polarised): 29 to 54 s each on 16 vCPUs, summing to 1.9 min.", "Together these used 2.7 vCPU-hours."]}}